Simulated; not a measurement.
{"property": "migration barrier of a dopant or an impurity", "host": "AlAs", "host_structure": "zinc-blende", "guest": "Br", "defect": "interstitial Br", "charge": -1, "unpaired_electrons": 0, "choice_of_charge": "A rough first look in r²SCAN tried the charges +1 and −1. This one was taken as the lowest of those over part of the gap. It needn't be the stable one at a given Fermi level.", "definition": "The highest point of the lowest path that was found on which the guest can travel without end in at least one direction, counted from the defect's lowest form (a form is a relaxed local minimum), at a fixed charge and spin. As for diffusion in equilibrium, the path needn't pass through that form, though a guest that starts there has to get out of it first. The guest may take a host atom's site while that atom stays beside it (within 3.3 Å for the lowest form, unless the path has a lower one, and about 4.7 Å on the way, or 0.3 Å more in the larger cell). It leaves out the energy to form the defect, and any trapping at others.", "method": "Plane-wave PAW DFT in our DFT code, on the host's r²SCAN lattice, with the supercell fixed and all atoms free. Forms were relaxed from many starts and joined by climbing-image elastic bands, in r²SCAN at 420 eV, in 64 sites with 2×2×2 k-points. The search then went on from its low forms and hops in 216 sites with one mean-value k-point. In all it took 59 relaxations and 37 bands in r²SCAN. r²SCAN's barrier is from single points on the deciding structures, at 520 eV with 2×2×2 k-points. HSE06's adds to each of those the change from r²SCAN to HSE06 in the 64-site cell, where both relaxed the forms and the bands. HSE06 had no search of its own. The barrier has no spin polarisation. Single points at 420 eV, with the searches' k-points, then tested the lowest form and the highest saddle against r²SCAN's triplet and, if that lay under 2.5 eV above, against a start with opposite spins. Warnings about magnetism can come from those. A charged cell has a uniform background, and no correction, which would nearly cancel in a barrier. There is no zero-point, thermal, spin–orbit or added dispersion term.", "known_errors": "Against measured barriers of interstitials, r²SCAN missed 13 in covalent semiconductors, mostly silicon, by 0.11 eV on average (at worst 0.75 too low); 5 of H, Li and He in TiO₂, SnO₂ and In₂O₃ by 0.42 eV on average (at worst 1.15 too low); and 10 loosely measured ones, most in nitrides, by 0.43 eV on average (at worst 1.15 too low). HSE06 did about as well. None was of a halogen or in HfO₂, ZrO₂ or Al₂O₃, and a measured barrier can include trapping or be along a harder direction. The search can miss a lower form or path. A second one, with other random starts and twice the effort, moved 3 of 97 barriers by over 0.1 eV. VASP, on the same structures, came within 0.02 eV of 18 r²SCAN barriers of closed-shell defects in hosts with a gap, on average, and 0.11 at worst.", "migration_barrier_eV": {"r2SCAN": 0.73, "HSE06": 0.74}, "r2SCAN_barrier_is_for_travel": "in all three dimensions", "directions": {"about": "These are r²SCAN's as relaxed, and those by extent count from form A. Directions and planes are in the conventional cell, and stand for their equivalents, which together may span more dimensions than one path does. All but the lowest had a lighter search, and so are upper bounds.", "r2SCAN_barriers_by_extent_of_travel_eV": {"in all three dimensions": 0.73}}, "path": {"about": "Structures and energies here are r²SCAN's as relaxed, before the final single points, and energies count from form A. A letter stands for all of a form's copies by symmetry, and a hop may be taken either way. Up to five of the lowest forms are listed, with those on the path. Other atoms than those named may lie well off their sites.", "forms": {"A": {"r2SCAN_energy_eV": 0.0, "is": "Br between the sites. Nearest to the guest are 4 Al at 2.48 to 2.49 Å and 6 As at 3.03 Å."}, "B": {"r2SCAN_energy_eV": 0.47, "is": "Br between the sites, with a displaced As atom 2.9 Å from it. Nearest to the guest are 1 Al at 2.25 Å."}, "C": {"r2SCAN_energy_eV": 0.93, "is": "Br between the sites. Nearest to the guest are 1 Al at 2.44 Å and 2 As at 2.57 to 2.64 Å."}, "D": {"r2SCAN_energy_eV": 1.09, "is": "Br 1.0 Å from a site of As, with a displaced As atom 3.0 Å from it. Nearest to the guest are 2 Al at 2.40 Å."}}, "hops": [{"hop": 1, "between": ["A", "B"], "largest_moves": "Br by 2.4 Å and As by 1.7 Å", "r2SCAN_energies_along_it_eV": [0.0, 0.38, 0.73, 0.65, 0.57, 0.47, 0.47], "is_the_highest": true}], "a_sequence_of_hops_that_repeats": [1, 1], "at_the_highest_saddle": "Nearest to the guest are 1 Al at 2.34 Å and 2 Al at 2.54 to 2.63 Å."}, "r2SCAN_as_relaxed_by_sites_in_the_supercell_eV": {"64": 0.84, "216": 0.73, "64, for the larger cell's form and saddle": 0.84}, "structures": {"about": "The cells are the host's r²SCAN ones. The atoms are those within 4.5 Å of the guest, in Å from it, as r²SCAN relaxed them. The saddle needn't lie beside the lowest form.", "space_group": "F-43m (216)", "conventional_cell_ang": [[5.678, 0.0, 0.0], [0.0, 5.678, 0.0], [0.0, 0.0, 5.678]], "supercell_ang": [[0.0, 0.0, 17.034], [17.034, 0.0, 0.0], [0.0, 17.034, 0.0]], "lowest_form": ["Br 0.00 0.00 0.00", "Al 1.43 1.43 -1.44", "Al -1.43 1.44 1.44", "Al -1.43 -1.44 -1.44", "Al 1.44 -1.44 1.43", "As -3.03 0.00 0.00", "As 0.00 0.00 3.03", "As 0.00 3.03 0.00", "As 0.00 -3.03 0.00", "As 3.03 0.00 0.00", "As 0.00 0.00 -3.03"], "highest_saddle": ["Br 0.00 0.00 0.00", "Al 0.34 1.51 -1.77", "Al 0.94 -1.82 1.50", "Al -1.96 1.11 1.35", "As 2.85 -0.75 0.38", "Al -2.00 -1.69 -1.42", "As -0.84 2.90 -0.07", "As -0.64 -0.38 2.95", "As -0.77 -0.27 -3.09", "As -0.60 -3.20 0.03", "As -3.49 -0.29 -0.01", "Al 3.73 1.10 1.47", "Al 0.78 4.02 1.38", "As 2.17 2.52 2.78", "Al 3.76 -1.83 -1.45", "As 2.22 2.55 -2.86", "Al 0.78 1.10 4.26"]}, "warnings_in_any_run_including_those_set_aside": {"cutoff_below_recommended": "The cutoff of 420 eV is below the recommended 500 eV.", "neb_end_point": "The last end point is at least 0.938 eV higher than another geometry on the same side of the energy maximum, so the barrier from this end point is underestimated.", "lost_moment": "An atom or the cell lost its initial magnetic moment."}, "run_times": ["a first look at one charge, with several r²SCAN relaxations side by side, in our DFT code (65 atoms): 524 s on 16 vCPUs (AMD EPYC).", "a stretch of the search, which is many r²SCAN relaxations and elastic bands, in our DFT code, 3 runs (65 to 217 atoms): 2,964 to 6,336 s each on 16 vCPUs (AMD EPYC).", "r²SCAN single point, in our DFT code, 2 runs (65 atoms): 45 to 46 s each on 16 vCPUs (AMD EPYC).", "r²SCAN single point, at the higher cutoff and on the finer mesh, in our DFT code, 2 runs (217 atoms): 242 to 431 s each on 16 vCPUs (AMD EPYC).", "relaxations in r²SCAN and then in HSE06, in our DFT code (65 atoms): 191 s on 16 vCPUs (AMD EPYC).", "elastic bands in r²SCAN and then in HSE06, with their ends' relaxations, in our DFT code (65 atoms): 1,153 s on 16 vCPUs (AMD EPYC).", "HSE06 single point, in our DFT code (65 atoms): 152 s on 16 vCPUs (AMD EPYC).", "r²SCAN single points that test a closed shell against spin-polarised states, in our DFT code (217 atoms): 712 s on 16 vCPUs (AMD EPYC).", "r²SCAN and HSE06 single points that test a closed shell against spin-polarised states, in our DFT code, 2 runs (65 atoms): 1,082 to 1,657 s each on 16 vCPUs (AMD EPYC)."]}